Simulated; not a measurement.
{"formula": "Ag2AuZn6", "space_group": "C2/m", "property": "plasma frequency and Fermi velocity", "method": {"name": "r²SCAN", "program": "The DFT code and BoltzTraP2 26.3.1", "known_error": "In our tests on 28 metals, its plasma frequencies missed the measured ones by 13% in the median and were mostly too high, most of all in the magnets Fe and FeSn, at 1.7 and 2.6 times the measured."}, "notes": ["BoltzTraP2 interpolated the bands from 8466 irreducible k-points. The sums over the Fermi surface are at 300 K, without spin–orbit coupling. The plasma frequency is Drude's, unscreened. All electrons are taken to have one mean free path λ, which isn't calculated. Correlations that make electrons heavier are left out.", "The remaining notes are on the crystal's structure and ground state.", "The crystal's structure is within 0.1 Å of space group Immm."], "values": {"plasma_frequency_eV": 7.91, "rms_fermi_velocity_1e5_m_per_s": 11.8, "resistivity_times_mean_free_path_1e-16_ohm_m2": 9.72, "lowest_plasma_frequency_eV": 7.4, "highest_plasma_frequency_eV": 8.55, "resistivity_times_mean_free_path_along_best_axis_1e-16_ohm_m2": 8.69, "resistivity_times_mean_free_path_along_worst_axis_1e-16_ohm_m2": 10.4}, "structure": {"cell": {"a": 13.537, "b": 7.409, "c": 2.994, "beta": 102.39}, "sites": [["Ag", "4i", 0.3347, 0, 0.3355], ["Au", "2a", 0, 0, 0], ["Zn", "4h", 0, 0.3034, 0.5], ["Zn", "8j", 0.1673, 0.193, 0.1665]], "relaxed_in": "r²SCAN", "starting_structure": "a calculated one from the Alexandria database"}, "ground_state": {"method": "r²SCAN", "program": "dft", "energy_above_hull_meV_per_atom": 84, "magnetic_order": "none"}, "notes_on_the_results": {"notes": ["The plasma frequency is 8.55 eV normal to the bc plane, 7.73 along b and 7.40 along c, with a root mean square of 7.91. On their own k-mesh, these sums have 0.28 states per eV and atom at the Fermi level.", "The resistivity times λ is 8.69 × 10⁻¹⁶ Ω m² normal to the bc plane, 10.3 along c and 10.4 along b, with a harmonic mean of 9.72."]}, "run_times": {"this_property": ["r²SCAN single point with band energies, 23 runs (9 atoms, 351 k-points): from 9 s (bands at 770 k-points) to 50 s (bands at 320 k-points) on 16 vCPUs, summing to 8.9 min.", "BoltzTraP2, band interpolation and Boltzmann transport, 4 runs (9 atoms): from 9 s (6 bands, 150 irreducible k-points) to 43 s (7 bands, 2,946 irreducible k-points) on 4 vCPUs (AMD EPYC), summing to 73 s.", "BoltzTraP2, band interpolation and Boltzmann transport (9 atoms, 7 bands, 8,466 irreducible k-points): 3.0 min on 32 vCPUs (AMD EPYC).", "Together these used 4.1 vCPU-hours."]}}